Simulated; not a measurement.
{"formula": "Tl4VCl6", "space_group": "P4/mnc", "property": "electric field gradients and quadrupole couplings", "method": {"name": "r²SCAN+U+rVV10 (U = 1 eV on V)", "program": "dft", "known_error": "In our tests on 74 crystals, none a known magnet or with a U, 83 quadrupole couplings lay typically 10% from the measured ones, but small ones can be far off, and in four salts with nearly degenerate d orbitals Fe's Mössbauer splittings were mostly 1.6 to 3 times too large."}, "notes": ["The gradients are for atoms at rest. Vzz is the tensor's principal value of largest size. A coupling is the size of eQVzz/h, for the isotope's tabulated quadrupole moment Q (Stone, IAEA, INDC(NDS)-0833, 2021). A site's number counts its element's sites in the structure's order.", "Spin–orbit coupling is left out, which can move the gradients at and beside Tl. In our tests it moved some heavy elements' by next to nothing, and Bi's in Bi₂Se₃ by over half.", "We haven't compared a gradient at Tl with measurement, so the known error doesn't cover it.", "The gradients are those of the magnetic state, whose order, uneven filling of the orbitals or slight distortion can give a site a gradient or an asymmetry that the structure's symmetry forbids. Where it makes a site's atoms differ, the largest is given. An NQR line leaves out the hyperfine field of that order, which would split it.", "The remaining notes are on the crystal's structure and ground state.", "In our tests on five chlorides and bromides, the gap in r²SCAN with a U was up to 1.5 eV too narrow.", "With spin–orbit coupling a gap in r²SCAN+U+rVV10 is usually too narrow, so it needn't be nearer the real one than the gap without.", "r²SCAN+U+rVV10 can choose the wrong magnetic order, or give one to a crystal that really has none."], "caution": "Some of these results are doubtful; see the notes after them.", "values": {"sites": {"Tl": {"Vzz_1e21_V_per_m2": 5.48, "asymmetry": 0.96}, "V": {"Vzz_1e21_V_per_m2": -1.49, "asymmetry": 0.0, "isotope": "51V", "quadrupole_coupling_size_MHz": 1.88, "highest_NQR_line_MHz": 0.402}, "Cl1": {"Vzz_1e21_V_per_m2": 1.95, "asymmetry": 0.0, "Vzz_axis": "along c (towards a neighbouring V)", "isotope": "35Cl", "quadrupole_coupling_size_MHz": 3.86, "highest_NQR_line_MHz": 1.93}, "Cl2": {"Vzz_1e21_V_per_m2": 2.72, "asymmetry": 0.46, "Vzz_axis": "at right angles to c (towards a neighbouring V)", "isotope": "35Cl", "quadrupole_coupling_size_MHz": 5.38, "highest_NQR_line_MHz": 2.78}}}, "structure": {"cell": {"a": 8.217, "c": 8.977}, "sites": [["Tl", "8g", 0.1487, 0.6487, 0.25], ["V", "2a", 0, 0, 0], ["Cl", "4e", 0, 0, 0.2779], ["Cl", "8h", 0.1304, 0.2806, 0]], "relaxed_in": "r²SCAN+U+rVV10 (U = 1 eV on V)", "starting_structure": "a calculated one from the Alexandria database"}, "ground_state": {"method": "r²SCAN+U+rVV10", "program": "dft", "energy_above_hull_meV_per_atom": 6, "magnetic_order": "antiferromagnetic"}, "notes_on_the_results": {"notes": ["By Löwdin's projections, Cl1's p orbital along the axis of Vzz holds 1.83 electrons, and the two across it 1.81 each on average; Cl2's p orbital along the axis of Vzz holds 1.82 electrons, and the two across it 1.82 each on average. These counts move charge from anions to cations, so they compare only between sites with like neighbours, and to about 0.03 electron. In our tests an imbalance of under 0.2 electron followed the gradient poorly.", "Where the asymmetry is near 1, Vzz's sign and axis say little.", "The remaining notes are on the crystal's structure and ground state.", "The spins lie 7.3 Å or more apart and hardly couple, so they would be paramagnetic at all but the lowest temperatures."]}, "run_times": {"this_property": ["r²SCAN+U+rVV10 single point with electric field gradients (22 atoms, 5×5×5 k-mesh, spin-polarised): 71 s on 16 vCPUs (Intel Xeon).", "r²SCAN+U+rVV10 single point (22 atoms, 5×5×5 k-mesh, spin-polarised): 68 s on 16 vCPUs (Intel Xeon).", "Together these used 37 vCPU-minutes."]}}